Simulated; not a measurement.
{"material": "amorphous Sc₀.₇Hf₀.₃O₁.₆₅ on monolayer WS₂", "family": "amorphous insulators on monolayer channels", "design": {"channel": "WS2", "host": "Sc", "guest": "Hf", "share": 0.3, "nitrogen": 0}, "what": "one periodic stack of amorphous Sc₀.₇Hf₀.₃O₁.₆₅ and monolayer WS₂, with two interfaces", "formula": "Hf13Sc30W12H8O75S24", "method": "A stack is periodic, with one perfect trigonal prismatic sheet of 12 formula units between the two faces of a film of the insulator. The film was melted and quenched alone by the learned potential PET-MAD, with every mass set to 25 u, and four hydrogens on each face, which extra anions balance (two H₂O in an oxide). Restraints kept it within 21 Å, the anions apart, and each hydrogen on an anion near its face. That potential, with D3's dispersion, laid the sheet on the film and set the stack's height. Then r²SCAN+rVV10 relaxed its atoms for up to about eight steps at Γ, and r²SCAN at one other k-point lined up the sheet and the film's middle by the potentials at their atoms. The insulator's edges are medians over 6 cells of the glass alone, which PET-MAD quenched and r²SCAN relaxed. They are from PBE0 with 1/ε∞ of exact exchange, in one snapshot of PET-MAD's zero-point and 300 K vibrations. The sheet is cut from the 2H crystal, as r²SCAN+rVV10 relaxes that. Its edges are the free sheet's in HSE06, each moved as spin–orbit coupling moves r²SCAN's. The code is our DFT code, but for the crystal, the spin–orbit shifts and the glass's ε∞, which are VASP's.", "check_against_measurements": {"summary": "This method failed its check, against 20 barriers for holes by photoemission on MoS₂ and WS₂ of one or more layers. A change of insulator was 1.31 eV off (root mean square), where 0.5 was allowed and predicting no change gives 1.28. The values were 1.0 eV off, and the worst, one each of TiO₂ and ZnO, 2.5 eV. Three changes of channel on silica were 0.95 eV off, against 0.57. Six conduction edges by internal photoemission were from 0.4 eV too low to 1.4 eV too high. These figures are from before hydrogen was tethered to the anions in the melt. The channel's gap, which the barrier for electrons subtracts, is unchecked, as are the density, the permittivity and the bonds.", "properties": {}}, "caveats": ["The barriers rest on the dipoles of the film's faces, which the potential and the assumed amount of hydrogen set, and the standard errors leave that out. The potential feels no long-range field, and nothing keeps a film unpolarised. So a stack's barriers are for the film's middle, between faces whose own can differ by 2 eV. An insulator that is grown on a sheet may meet it quite differently, and its screening of the sheet's gap isn't included.", "A stack has a gap if r²SCAN gives it over 0.3 eV at its one k-point. The others are averaged in, and the mean is unsound if they are the majority.", "By our own rule, a cell is partly crystallised if its cations' strongest Bragg peak is over half a perfect crystal's. Glassy ones have 0.15 to 0.4 of it, and some lie between.", "The hybrid's gaps of these glasses can miss those of real films by about 2 eV either way. Silica's is 9.9 eV against a measured 8.9 (Afanas'ev and Stesmans, 2000).", "The quick quench leaves defects in some films, such as molecules of water, or silicon with under four anions."], "this_stack": {"electron_barrier_ev": 2.333, "hole_barrier_ev": 1.545, "r2scan_gap_at_one_k_point_ev": 2.482}, "mean_of_all_stacks": {"electron_barrier_ev": 2.224, "hole_barrier_ev": 1.654, "percent_with_a_gap": 100.0}, "partly_crystallised": false, "strongest_bragg_peak_of_the_cations": 0.452, "closest_pair_across_without_hydrogen": {"atoms": "S–O", "angstrom": 3.02}, "hydrogens_on_no_anion": 0, "oxygens_with_two_or_more_hydrogens": 0, "quench_ps": 14.1, "structure_from_learned_potential": {"lattice_angstrom": [[10.97, 0.0, 0.0], [-5.485, 9.5, 0.0], [0.0, 0.0, 24.706]], "sites_fractional": [["W", 0.1698, 0.6702, 0.06], ["S", 0.836, 0.3372, 0.9974], ["S", 0.8367, 0.3372, 0.1232], ["W", 0.3362, 0.0033, 0.06], ["S", 0.003, 0.67, 0.9968], ["S", 0.0034, 0.6708, 0.1234], ["W", 0.1694, 0.1696, 0.0603], ["S", 0.8372, 0.8373, 0.9964], ["S", 0.8366, 0.8373, 0.1229], ["W", 0.336, 0.5046, 0.0599], ["S", 0.004, 0.1705, 0.997], ["S", 0.0032, 0.1709, 0.1231], ["W", 0.5033, 0.8381, 0.0593], ["S", 0.1696, 0.5035, 0.9967], ["S", 0.17, 0.5038, 0.1233], ["W", 0.5036, 0.337, 0.0603], ["S", 0.17, 0.0042, 0.9967], ["S", 0.1699, 0.0039, 0.1233], ["W", 0.6709, 0.6707, 0.0594], ["S", 0.3364, 0.3374, 0.9979], ["S", 0.3364, 0.3381, 0.1231], ["W", 0.8364, 0.0036, 0.0597], ["S", 0.5029, 0.6701, 0.9963], ["S", 0.5047, 0.6724, 0.1216], ["W", 0.6692, 0.1697, 0.0601], ["S", 0.3359, 0.837, 0.9964], ["S", 0.3371, 0.837, 0.123], ["W", 0.8366, 0.5044, 0.0602], ["S", 0.5029, 0.1706, 0.9969], ["S", 0.5026, 0.1703, 0.1233], ["W", 0.0034, 0.837, 0.0599], ["S", 0.6694, 0.5027, 0.9968], ["S", 0.6693, 0.5042, 0.1233], ["W", 0.0036, 0.3374, 0.0601], ["S", 0.6705, 0.0047, 0.9964], ["S", 0.6697, 0.0036, 0.1229], ["O", 0.5357, 0.3966, 0.4327], ["O", 0.0339, 0.4781, 0.4419], ["Sc", 0.0833, 0.9237, 0.5026], ["O", 0.2575, 0.5776, 0.3323], ["O", 0.4623, 0.3801, 0.5789], ["Hf", 0.6414, 0.9301, 0.3881], ["O", 0.4912, 0.7352, 0.7373], ["Sc", 0.6024, 0.6327, 0.7407], ["Hf", 0.2692, 0.7721, 0.459], ["O", 0.7472, 0.2399, 0.4994], ["O", 0.6209, 0.317, 0.8091], ["Sc", 0.5947, 0.4173, 0.5145], ["Sc", 0.3285, 0.4275, 0.2925], ["O", 0.457, 0.2017, 0.5074], ["Sc", 0.2836, 0.1828, 0.5724], ["O", 0.3621, 0.5418, 0.2317], ["Sc", 0.3557, 0.8019, 0.3232], ["O", 0.4924, 0.5508, 0.6551], ["O", 0.6068, 0.7797, 0.5731], ["O", 0.5161, 0.0189, 0.7582], ["O", 0.0717, 0.2802, 0.7739], ["O", 0.1802, 0.134, 0.4996], ["O", 0.8477, 0.9884, 0.369], ["Sc", 0.7981, 0.9127, 0.6121], ["O", 0.0612, 0.7105, 0.6434], ["O", 0.614, 0.7434, 0.4165], ["Sc", 0.6914, 0.7915, 0.4942], ["Sc", 0.727, 0.1693, 0.6486], ["Hf", 0.9943, 0.3814, 0.7247], ["O", 0.0007, 0.3467, 0.5376], ["O", 0.1623, 0.2298, 0.3096], ["O", 0.9261, 0.3574, 0.6377], ["O", 0.0913, 0.7205, 0.5076], ["O", 0.0452, 0.8994, 0.2977], ["O", 0.1732, 0.5801, 0.7371], ["Hf", 0.1523, 0.4011, 0.4784], ["O", 0.8597, 0.1203, 0.597], ["O", 0.8028, 0.1922, 0.7241], ["O", 0.1307, 0.0511, 0.3875], ["O", 0.5781, 0.2166, 0.6782], ["O", 0.036, 0.0483, 0.7121], ["O", 0.3124, 0.6003, 0.4664], ["Hf", 0.9308, 0.6208, 0.4392], ["O", 0.8705, 0.9326, 0.5314], ["O", 0.4942, 0.5032, 0.3437], ["Sc", 0.5374, 0.0657, 0.5069], ["O", 0.8181, 0.4411, 0.3929], ["O", 0.6511, 0.1244, 0.3929], ["Sc", 0.5365, 0.3684, 0.6537], ["O", 0.8065, 0.5169, 0.5018], ["O", 0.8098, 0.6489, 0.367], ["O", 0.1738, 0.916, 0.7224], ["Hf", 0.4595, 0.3557, 0.8095], ["O", 0.2427, 0.3964, 0.5551], ["Sc", 0.8533, 0.4006, 0.5522], ["O", 0.686, 0.5199, 0.7065], ["O", 0.1815, 0.955, 0.5766], ["O", 0.3697, 0.2574, 0.2614], ["Sc", 0.5408, 0.1197, 0.3262], ["O", 0.0323, 0.0257, 0.8384], ["Sc", 0.4968, 0.8754, 0.6096], ["Sc", 0.969, 0.8996, 0.7701], ["O", 0.8802, 0.8025, 0.6418], ["Sc", 0.6892, 0.1862, 0.7904], ["O", 0.0949, 0.1268, 0.6076], ["O", 0.335, 0.2898, 0.8726], ["O", 0.9576, 0.7137, 0.7822], ["O", 0.9632, 0.3089, 0.3527], ["Sc", 0.8474, 0.599, 0.6517], ["Sc", 0.2103, 0.7891, 0.5882], ["Sc", 0.7895, 0.5136, 0.78], ["O", 0.8945, 0.3916, 0.8017], ["O", 0.3872, 0.4397, 0.7506], ["O", 0.5609, 0.929, 0.3138], ["O", 0.2751, 0.9681, 0.4573], ["O", 0.6694, 0.9672, 0.4757], ["O", 0.6373, 0.3181, 0.3025], ["O", 0.4181, 0.8448, 0.4005], ["Sc", 0.4538, 0.5409, 0.4232], ["O", 0.7676, 0.8319, 0.7538], ["O", 0.3556, 0.9114, 0.649], ["O", 0.5965, 0.0767, 0.5808], ["O", 0.1183, 0.7083, 0.3921], ["Sc", 0.0959, 0.7063, 0.7277], ["Hf", 0.3915, 0.0599, 0.7103], ["O", 0.1609, 0.371, 0.6772], ["Sc", 0.9578, 0.1666, 0.8354], ["Hf", 0.3269, 0.1776, 0.4402], ["O", 0.6625, 0.9515, 0.6625], ["O", 0.7546, 0.0572, 0.818], ["O", 0.9725, 0.207, 0.4503], ["Sc", 0.2058, 0.2378, 0.7263], ["O", 0.334, 0.6567, 0.6165], ["O", 0.0054, 0.5829, 0.2854], ["O", 0.3256, 0.1829, 0.6587], ["Hf", 0.2386, 0.0881, 0.3129], ["Sc", 0.3333, 0.578, 0.6988], ["O", 0.2586, 0.3401, 0.4256], ["O", 0.9812, 0.3123, 0.8868], ["O", 0.3827, 0.8545, 0.5307], ["Sc", 0.8364, 0.282, 0.4206], ["Sc", 0.9265, 0.8586, 0.3699], ["O", 0.7236, 0.4409, 0.6005], ["Hf", 0.0609, 0.5174, 0.3501], ["Sc", 0.0404, 0.1802, 0.3748], ["Hf", 0.44, 0.5646, 0.5797], ["O", 0.9115, 0.5161, 0.7141], ["Sc", 0.6528, 0.9299, 0.7461], ["Hf", 0.0631, 0.2901, 0.6065], ["O", 0.3367, 0.9678, 0.2986], ["O", 0.9239, 0.8022, 0.4501], ["O", 0.5487, 0.5769, 0.5057], ["Hf", 0.6451, 0.4496, 0.3585], ["Sc", 0.849, 0.1108, 0.5147], ["O", 0.3431, 0.1798, 0.7649], ["O", 0.6319, 0.5555, 0.8089], ["O", 0.406, 0.1743, 0.3657], ["Sc", 0.0899, 0.9562, 0.6524], ["H", 0.0419, 0.8179, 0.2811], ["H", 0.4675, 0.282, 0.2577], ["H", 0.4064, 0.5873, 0.1984], ["H", 0.9249, 0.5296, 0.2626], ["H", 0.1271, 0.0654, 0.8524], ["H", 0.3351, 0.3235, 0.9086], ["H", 0.9347, 0.3098, 0.9201], ["H", 0.9384, 0.3897, 0.8369]]}, "structure_after_r2scan": {"lattice_angstrom": [[10.97, 0.0, 0.0], [-5.485, 9.5, 0.0], [0.0, 0.0, 24.706]], "sites_fractional": [["W", 0.2155, 0.7435, 0.0814], ["S", 0.882, 0.4099, 0.0182], ["S", 0.8827, 0.4104, 0.1453], ["W", 0.3822, 0.0767, 0.082], ["S", 0.0487, 0.7437, 0.0181], ["S", 0.0493, 0.7436, 0.1453], ["W", 0.2157, 0.2434, 0.0821], ["S", 0.8828, 0.9108, 0.018], ["S", 0.8822, 0.91, 0.1453], ["W", 0.3819, 0.577, 0.0813], ["S", 0.0494, 0.2431, 0.0184], ["S", 0.0491, 0.2439, 0.1456], ["W", 0.5493, 0.911, 0.0815], ["S", 0.2153, 0.5768, 0.0177], ["S", 0.2149, 0.5768, 0.1446], ["W", 0.549, 0.4101, 0.0818], ["S", 0.2159, 0.077, 0.0184], ["S", 0.215, 0.0761, 0.1455], ["W", 0.7164, 0.7436, 0.0813], ["S", 0.3821, 0.4096, 0.0182], ["S", 0.3824, 0.4113, 0.1451], ["W", 0.8824, 0.0769, 0.0819], ["S", 0.5494, 0.7441, 0.0179], ["S", 0.5502, 0.7444, 0.1442], ["W", 0.7155, 0.2434, 0.0819], ["S", 0.3824, 0.9108, 0.0181], ["S", 0.3823, 0.9095, 0.1453], ["W", 0.8823, 0.5769, 0.0817], ["S", 0.5487, 0.2432, 0.0184], ["S", 0.549, 0.2434, 0.1455], ["W", 0.0489, 0.9103, 0.0818], ["S", 0.7156, 0.5764, 0.0181], ["S", 0.7158, 0.5771, 0.1453], ["W", 0.0491, 0.4102, 0.0815], ["S", 0.7163, 0.0775, 0.0181], ["S", 0.7156, 0.0769, 0.1454], ["O", 0.5095, 0.3745, 0.4241], ["O", 0.0092, 0.4453, 0.4339], ["Sc", 0.0674, 0.8987, 0.4954], ["O", 0.2495, 0.5197, 0.3421], ["O", 0.451, 0.3564, 0.5711], ["Hf", 0.6197, 0.9013, 0.3791], ["O", 0.4773, 0.7142, 0.7283], ["Sc", 0.5876, 0.6111, 0.7341], ["Hf", 0.2587, 0.7563, 0.4491], ["O", 0.7307, 0.2136, 0.4926], ["O", 0.6062, 0.2964, 0.8034], ["Sc", 0.5752, 0.3954, 0.5042], ["Sc", 0.3171, 0.4127, 0.2879], ["O", 0.4404, 0.1796, 0.4982], ["Sc", 0.2667, 0.1611, 0.5652], ["O", 0.3682, 0.6034, 0.2494], ["Sc", 0.3496, 0.7732, 0.3012], ["O", 0.4722, 0.5223, 0.6482], ["O", 0.5902, 0.7551, 0.567], ["O", 0.4996, 0.994, 0.7522], ["O", 0.0558, 0.2557, 0.7684], ["O", 0.1628, 0.1082, 0.492], ["O", 0.8301, 0.9624, 0.3602], ["Sc", 0.7843, 0.8904, 0.605], ["O", 0.0488, 0.6894, 0.637], ["O", 0.5945, 0.7167, 0.4082], ["Sc", 0.6682, 0.7658, 0.4869], ["Sc", 0.7109, 0.1479, 0.6429], ["Hf", 0.9793, 0.3572, 0.7187], ["O", 0.9845, 0.3245, 0.5316], ["O", 0.1498, 0.2121, 0.3017], ["O", 0.9117, 0.3319, 0.6327], ["O", 0.0794, 0.6967, 0.4998], ["O", 0.0382, 0.8754, 0.2902], ["O", 0.1574, 0.555, 0.7307], ["Hf", 0.1333, 0.3752, 0.4729], ["O", 0.8409, 0.0969, 0.5887], ["O", 0.7867, 0.1671, 0.7182], ["O", 0.1146, 0.0312, 0.378], ["O", 0.5636, 0.1948, 0.6752], ["O", 0.0241, 0.0265, 0.7056], ["O", 0.2885, 0.5755, 0.4606], ["Hf", 0.9128, 0.5938, 0.4345], ["O", 0.8507, 0.9055, 0.5233], ["O", 0.4798, 0.4796, 0.3345], ["Sc", 0.5216, 0.0442, 0.5016], ["O", 0.7752, 0.4063, 0.3974], ["O", 0.6294, 0.0939, 0.3852], ["Sc", 0.5235, 0.3451, 0.647], ["O", 0.7908, 0.4984, 0.4997], ["O", 0.8009, 0.6229, 0.356], ["O", 0.1577, 0.8925, 0.7172], ["Hf", 0.447, 0.3372, 0.8048], ["O", 0.2259, 0.3668, 0.549], ["Sc", 0.8326, 0.3728, 0.5463], ["O", 0.6718, 0.4996, 0.6999], ["O", 0.1682, 0.9325, 0.569], ["O", 0.3639, 0.2492, 0.2557], ["Sc", 0.5254, 0.0936, 0.317], ["O", 0.0102, 0.0018, 0.8325], ["Sc", 0.482, 0.8525, 0.6043], ["Sc", 0.9537, 0.8766, 0.7631], ["O", 0.867, 0.7811, 0.636], ["Sc", 0.6709, 0.1632, 0.7837], ["O", 0.0747, 0.0989, 0.6003], ["O", 0.3386, 0.2882, 0.8727], ["O", 0.9427, 0.6907, 0.7758], ["O", 0.9412, 0.2885, 0.344], ["Sc", 0.8342, 0.5767, 0.6459], ["Sc", 0.196, 0.7646, 0.5804], ["Sc", 0.7748, 0.4918, 0.7737], ["O", 0.8788, 0.3667, 0.7957], ["O", 0.3733, 0.4198, 0.7455], ["O", 0.5525, 0.9095, 0.3019], ["O", 0.2574, 0.9452, 0.448], ["O", 0.6498, 0.9414, 0.4672], ["O", 0.6231, 0.2967, 0.2961], ["O", 0.3947, 0.8077, 0.3848], ["Sc", 0.4245, 0.5188, 0.4123], ["O", 0.7525, 0.81, 0.7473], ["O", 0.3399, 0.8894, 0.6427], ["O", 0.5785, 0.0552, 0.5757], ["O", 0.0967, 0.6773, 0.3884], ["Sc", 0.0819, 0.683, 0.7215], ["Hf", 0.3751, 0.0363, 0.7045], ["O", 0.1453, 0.3451, 0.671], ["Sc", 0.9417, 0.1474, 0.8307], ["Hf", 0.3093, 0.1569, 0.4319], ["O", 0.6495, 0.9306, 0.6558], ["O", 0.7403, 0.0383, 0.8126], ["O", 0.9544, 0.1817, 0.4424], ["Sc", 0.1918, 0.2158, 0.7211], ["O", 0.3171, 0.6337, 0.6087], ["O", 0.0722, 0.6054, 0.2809], ["O", 0.3093, 0.1571, 0.6517], ["Hf", 0.2265, 0.069, 0.3049], ["Sc", 0.3171, 0.5529, 0.6922], ["O", 0.2373, 0.3127, 0.4195], ["O", 0.9686, 0.2944, 0.8825], ["O", 0.3699, 0.8349, 0.5222], ["Sc", 0.8131, 0.2527, 0.4126], ["Sc", 0.9129, 0.8336, 0.3616], ["O", 0.7101, 0.4109, 0.598], ["Hf", 0.0635, 0.4947, 0.3486], ["Sc", 0.0209, 0.1567, 0.3662], ["Hf", 0.4227, 0.5396, 0.5729], ["O", 0.8968, 0.4931, 0.7081], ["Sc", 0.6392, 0.9094, 0.7395], ["Hf", 0.0456, 0.2639, 0.6004], ["O", 0.3276, 0.9475, 0.2864], ["O", 0.9105, 0.7778, 0.4413], ["O", 0.5251, 0.5525, 0.4976], ["Hf", 0.6298, 0.4275, 0.3518], ["Sc", 0.8313, 0.084, 0.5067], ["O", 0.329, 0.1592, 0.76], ["O", 0.6186, 0.5343, 0.8025], ["O", 0.3891, 0.1468, 0.3578], ["Sc", 0.0779, 0.9333, 0.6455], ["H", 0.0498, 0.7963, 0.2798], ["H", 0.4626, 0.2734, 0.2563], ["H", 0.443, 0.641, 0.2227], ["H", 0.0159, 0.5687, 0.2486], ["H", 0.103, 0.0342, 0.8472], ["H", 0.3404, 0.3389, 0.9046], ["H", 0.9588, 0.3233, 0.9179], ["H", 0.9209, 0.3657, 0.8313]]}, "definitions": "The barrier for holes is the channel's valence edge less the insulator's, and that for electrons is the insulator's conduction edge less the channel's. By our own rule, the glass's valence edge passes over one filled level for every 20 anions, which in oxides usually puts it 0.2 to 0.7 eV under the highest, and with nitrogen can put it further. Its conduction edge passes over up to as many empty levels that are spread over fewer than ten atoms.", "run_times": ["r²SCAN and HSE06 on the channel in our DFT code, 2 runs (3 to 12 atoms): 22 to 28 s each on 16 vCPUs (AMD EPYC, Intel Xeon).", "melt, quench and vibrations of the glass with PET-MAD, 6 runs (106 atoms): 2,144 to 2,496 s each on 4 vCPUs (AMD EPYC).", "r²SCAN relaxation of the glass in our DFT code, 6 runs (106 atoms): 123 to 432 s each on 16 vCPUs (AMD EPYC).", "levels of the glass in our DFT code, once with HSE06 and twice with dielectric-dependent PBE0, 6 runs (106 atoms): 331 to 593 s each on 16 vCPUs (AMD EPYC).", "melt and quench of the film with PET-MAD, 16 runs (126 atoms): 1,085 to 2,797 s each on 4 vCPUs (AMD EPYC, Intel Xeon).", "relaxation of the sheet on the film with PET-MAD and D3, 16 runs (162 atoms): 327 to 798 s each on 4 vCPUs (AMD EPYC, Intel Xeon).", "r²SCAN+rVV10 relaxation of the stack in our DFT code, 16 runs (162 atoms): 75 to 151 s each on 16 vCPUs (AMD EPYC, Intel Xeon)."]}